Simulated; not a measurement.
{"formula": "Hf2AsSe6", "space_group": "C2/m", "property": "relaxed structure and formation energy", "method": {"name": "r²SCAN+rVV10", "program": "dft", "known_error": "On layered crystals in our tests, it missed measured formation enthalpies by 0.08 eV per atom and volumes by 1.9% on average. Its competing phases and elements may have used any of our builds. Put on one zero, their energies agreed within 0.13 meV per atom in nine of ten, but about one magnetic run in fifty ended in another state."}, "notes": ["A learned potential took the relaxation's first steps, and DFT finished it. No distortion of lower symmetry was looked for, except any that an order of spins or orbitals brings, so the crystal may be unstable against one.", "The values with spin–orbit coupling rest on a further run, with no atom moved. All the others leave it out.", "The hull is built from a list of measured and predicted phases of these elements, in the same method. Most of those were relaxed by a learned potential and then loosely by DFT, which in a few left the potential's cell as it was.", "In our tests the cohesive energies of 22 transition metals missed by 0.4 eV per atom on average, and a compound carries its elements' errors in proportion.", "The states at the Fermi level are averaged over about 0.1 eV.", "A label such as Se1 counts that element's sites, in the structure's order.", "The formation energy is relative to hcp Hf, grey As and trigonal Se.", "Our list of phases has no other structure of this formula, so none was compared."], "structure": {"cell": {"a": 16.947, "b": 3.669, "c": 7.525, "beta": 104.13}, "sites": [["Hf", "4i", 0.3326, 0, 0.6628], ["As", "2a", 0, 0, 0], ["Se", "4i", 0.1617, 0, 0.0819], ["Se", "4i", 0.1702, 0, 0.5962], ["Se", "4i", 0.4954, 0, 0.7452]], "relaxed_in": "r²SCAN+rVV10", "before_relaxation": {"source": "a calculated one from the Alexandria database", "space_group": "C2/m", "cell": {"a": 18.112, "b": 3.671, "c": 8.134, "beta": 109.61}, "sites": [["Hf", "4i", 0.3333, 0, 0.6619], ["As", "2a", 0, 0, 0], ["Se", "4i", 0.1573, 0, 0.0953], ["Se", "4i", 0.1757, 0, 0.5855], ["Se", "4i", 0.4894, 0, 0.7558]]}}, "values": {"formation_energy_eV_per_atom": -0.988, "energy_above_hull_meV_per_atom": 83, "cohesive_energy_eV_per_atom": 4.62, "band_gap_eV": 0.0, "states_at_fermi_level_per_eV_per_atom": 0.4, "unenhanced_sommerfeld_coefficient_mJ_per_K2_per_mol_of_atoms": 0.93, "density_g_per_cm3": 6.63, "volume_Å3_per_atom": 25.2, "magnetic_order": "none", "formation_energy_with_spin_orbit_eV_per_atom": -0.99, "band_gap_with_spin_orbit_eV": 0.0, "states_at_fermi_level_with_spin_orbit_per_eV_per_atom": 0.36, "dimensions_of_bonding": 2, "is_polar": false, "nearest_neighbours_Å": {"As–Se": 2.64, "Hf–Se": 2.64}, "neighbours": {"Hf": "6 Se (2 at 2.64, 3 at 2.67 and 1 at 2.68 Å) [HfSe₆ octahedron]", "As": "6 Se (4 at 2.64 and 2 at 2.66 Å) [AsSe₆ octahedron]", "Se1": "2 Hf at 2.64 Å and 1 As at 2.66 Å", "Se2": "3 Hf at 2.67 Å", "Se3": "2 As at 2.64 Å and 1 Hf at 2.68 Å"}, "shortest_distances_of_other_pairs_Å": {"Hf–Hf": 3.67}, "lowest_mixture_of_other_formulas": [{"formula": "HfSe2", "space_group": "P-3m1", "share_of_atoms": 0.5, "formation_energy_eV_per_atom": -1.545, "structure_is_from": "the Materials Project"}, {"formula": "As2Se3", "space_group": "P2_1/c", "share_of_atoms": 0.278, "formation_energy_eV_per_atom": -0.137, "structure_is_from": "the Materials Project"}, {"formula": "HfSe3", "space_group": "P2_1/m", "share_of_atoms": 0.222, "formation_energy_eV_per_atom": -1.173, "structure_is_from": "the Materials Project"}], "energy_above_that_mixture_meV_per_atom": 83}, "notes_on_the_results": {"notes": ["Through its 6 Se, Hf shares edges with 4 Hf and 2 As. Through its 6 Se, As shares edges with 4 Hf and 2 As.", "The strongest bonds, judged by their lengths, form layers, and the shortest contact between those is Se–Se at 3.69 Å.", "No lower state came from starting with parallel or opposed spins."]}, "run_times": {"relaxation_and_ground_state": ["The learned potential PET-MAD, first guess at the structure, which DFT may not use (9 atoms): 19 s on 4 vCPUs (AMD EPYC).", "r²SCAN+rVV10 single point, 2 runs (9 atoms): 16 s (36 k-points, spin-polarised) and 17 s (160 k-points, light settings) on 4 vCPUs (AMD EPYC).", "r²SCAN+rVV10 single point, 9 runs (light settings): from 10 s (9 atoms, 160 k-points, spin-polarised) to 36 s (18 atoms, 96 k-points, spin-polarised) on 16 vCPUs (AMD EPYC), summing to 2.9 min.", "r²SCAN+rVV10 relaxation, 2 runs (9 atoms): 15 s (450 k-points, 5 steps) and 19 s (160 k-points, 8 steps) on 16 vCPUs (AMD EPYC).", "r²SCAN+rVV10 single point with band energies (9 atoms, 240 k-points, bands at 282 k-points): 20 s on 16 vCPUs (AMD EPYC).", "r²SCAN+rVV10 single point with density of states (9 atoms, 96 k-points, 768-point k-mesh for the density of states): 15 s on 16 vCPUs (AMD EPYC).", "r²SCAN+rVV10+SOC single point with density of states (9 atoms, 96 k-points, 768-point k-mesh for the density of states): 55 s on 16 vCPUs (AMD EPYC).", "Together these used 83 vCPU-minutes."]}}